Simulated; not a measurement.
{"material": "AuBe", "space_group": "P2_13 (198)", "method": "Plane-wave PAW DFT in our DFT code, on a perfect, fully ordered crystal, which may really be disordered, or stable only at another pressure or temperature. The main method, r²SCAN, relaxed it at 0 K within its space group, and searched its primitive cell for a lower electronic or magnetic state. Its Fermi surface is in r²SCAN, PBEsol, LAK (the meta-GGA of Lebeda, Aschebrock and Kümmel), HSE06 and r²SCAN with spin–orbit coupling, all from that structure and any moments, with no further search. Spin–orbit coupling is left out unless it's named. The interpolated bands were cut into sheets at a row of energies, for a thermal mean at 295 K, and Chambers's formula was summed over the electrons' semiclassical orbits on them, without magnetic breakdown. Except in any section on phonons, the scattering isn't calculated. Every state is assumed to have either the same mean free path λ or the same relaxation time, whose size then cancels from the weak-field Hall coefficient. In r²SCAN with spin–orbit coupling the sheets are the program's coarser ones, since the run with the usual ones failed. The Hall tensors for assumed scattering in r²SCAN with spin–orbit coupling, at 295 K, and any bands' parts of them, come instead from further runs, in which our own code summed the weak-field limit of Chambers's formula over the sheets' triangles, with no orbits. Those sheets were cut at the usual accuracy, though in r²SCAN with spin–orbit coupling without the program's optional refinement.", "definitions": "The Hall tensor R is that of E = (R B) × J, and is negative for electrons. Its mean is a third of its trace. The Hall density is 1/|eR|, from that mean, and counts the carriers only for a single round pocket. ρλ is the resistivity times an equal path, and its mean is that of the mean conductivity. The Hall mobility is the size of the mean R over the mean resistivity, so in an anisotropic metal it mixes directions. It's left out where the anisotropy is extreme, or puts it above the mobility for every choice of axes. The ballistic conductance is per area of the named plane. x lies along a, y in the plane of a and b, and z at right angles to both.", "tests": "Our tests, as shares of a Hall tensor's largest component (or of 0.5e-10 m³/C, if that is more), for assumed scattering: in the main method, finer meshes and sheets moved about 4,000 metals' tensors at 0 K by a median 0.3%, about one in 100 by over 10%, and the worst by 56%. Our own sum over the triangles stands in for the orbits where the usual sheets failed, where ρλ differs over tenfold between directions, or where the tensors at 0 and 295 K lie very far apart. In PBEsol, VASP with BoltzTraP2 repeated 131 cells of up to 8 atoms within a median 2.5% for equal paths and 5% for equal times, though a tenth were over about 20% off, and the worst 73%. The finer settings moved the mean transverse magnetoresistance at 100 T nm by a median 0.3% of itself and up to 20%, where it's over 0.001%. HSE06's k-mesh is twice as coarse as the others', and neither it nor the phonons' meshes were tested.", "lab_check": "Our Hall coefficients missed their lab check, which was fixed beforehand for equal paths. In 15 nonmagnetic compounds at room temperature, two of them silicides and none an aluminide, the main method's differed from the measured ones by a median 59%, with one sign wrong, and 5 of 14 elements' signs were wrong too. For equal times the compounds' differed by 57%, with no sign wrong. With the phonons' own scattering they differed by 39%, with no sign wrong, in the 14 that gave a value. Most of the measurements are of films or were read off figures, and three doubtful ones were left out. Other studies of three of our worst misses, which we looked for only afterwards, differ from those used by up to tenfold and lie nearer to ours, so these figures may overstate our errors up to twofold.", "series": ["The Au–Be system: Hall coefficients"], "doubts": ["Some of these results are doubtful; see the notes after them."], "with_the_phonons'_scattering": "Its phonons weren't calculated, so its stability is unchecked too.", "Hall_coefficient_at_295_K_for_assumed_scattering_1e-10_m3_C": {"r²SCAN": {"equal_mean_free_paths": 4.62, "equal_relaxation_times": -0.071}, "PBEsol": {"equal_mean_free_paths": 4.9, "equal_relaxation_times": 0.051}, "LAK": {"equal_mean_free_paths": 4.13, "equal_relaxation_times": -0.208}, "HSE06": {"equal_mean_free_paths": 5.01, "equal_relaxation_times": -0.212}, "r²SCAN with spin–orbit coupling": {"equal_mean_free_paths": 4.19, "equal_relaxation_times": -0.785}}, "its_mean_for_equal_paths": {"sign": "All 5 methods with a value have it positive, though they share that assumption.", "range_across_methods_1e-10_m3_C": 0.88, "as_percent_of_their_mean_size": 19.0, "equal_times_give_the_opposite_sign_in": ["r²SCAN", "LAK", "HSE06", "r²SCAN with spin–orbit coupling"]}, "from_that_mean": {"PBEsol": {"sign": "as of holes", "Hall_density_1e22_per_cm3": 1.27, "Hall_density_per_atom": 0.164, "Hall_mobility_for_each_nm_of_path_cm2_V_s": 3.55}}, "by_band_in_r²SCAN_for_equal_paths": {"about": "The bands near the Fermi level, upwards in energy, but for those with next to no part. Two that a screw axis sticks together on a face of the zone count as one.", "bands": [{"percent_of_the_conductivity": 69.8, "part_of_the_mean_Hall_coefficient_1e-10_m3_C": 6.57}, {"percent_of_the_conductivity": 30.2, "part_of_the_mean_Hall_coefficient_1e-10_m3_C": -1.95}]}, "magnetoresistance": {"about": "The rise of the resistivity in a field, in % and to no finer than 0.001, for equal paths. It depends only on the field times the path. A mean is over fields and currents along x, y and z. These values have no lab check.", "transverse_mean": {"r²SCAN": {"100 T nm": 1.9, "1000 T nm": 61.0}, "PBEsol": {"100 T nm": 1.9, "1000 T nm": 62.0}, "LAK": {"100 T nm": 1.8, "1000 T nm": 59.0}, "HSE06": {"100 T nm": 1.9, "1000 T nm": 62.0}, "r²SCAN with spin–orbit coupling": {"100 T nm": 2.1, "1000 T nm": 63.0}}, "longitudinal_mean": {"r²SCAN": {"100 T nm": 0.9, "1000 T nm": 24.0}, "PBEsol": {"100 T nm": 0.89, "1000 T nm": 23.0}, "LAK": {"100 T nm": 0.86, "1000 T nm": 24.0}, "HSE06": {"100 T nm": 0.9, "1000 T nm": 23.0}, "r²SCAN with spin–orbit coupling": {"100 T nm": 0.75, "1000 T nm": 16.0}}}, "Fermi_surface": {"r²SCAN": {"rho_lambda_1e-16_ohm_m2": 13.6, "mean_speed_1e5_m_s": 7.77, "ballistic_conductance_1e15_S_m2": {"(001)": 0.547, "(110)": 0.546, "(111)": 0.557}}, "PBEsol": {"rho_lambda_1e-16_ohm_m2": 13.8, "mean_speed_1e5_m_s": 7.26, "ballistic_conductance_1e15_S_m2": {"(001)": 0.537, "(110)": 0.537, "(111)": 0.548}}, "LAK": {"rho_lambda_1e-16_ohm_m2": 13.4, "mean_speed_1e5_m_s": 7.91, "ballistic_conductance_1e15_S_m2": {"(001)": 0.557, "(110)": 0.556, "(111)": 0.566}}, "HSE06": {"rho_lambda_1e-16_ohm_m2": 13.9, "mean_speed_1e5_m_s": 8.43, "ballistic_conductance_1e15_S_m2": {"(001)": 0.534, "(110)": 0.534, "(111)": 0.546}}, "r²SCAN with spin–orbit coupling": {"rho_lambda_1e-16_ohm_m2": 15.0, "mean_speed_1e5_m_s": 7.29, "ballistic_conductance_1e15_S_m2": {"(001)": 0.494, "(110)": 0.499, "(111)": 0.504}}}, "at_0_K": {"Hall_coefficient_1e-10_m3_C": {"r²SCAN": {"equal_mean_free_paths": 4.86, "equal_relaxation_times": -0.062}}, "largest_change_of_a_component_with_finer_meshes_and_sheets_in_r²SCAN": {"equal_mean_free_paths": {"1e-10_m3_C": 0.012, "percent_of_the_largest_component": 0.3}, "equal_relaxation_times": {"1e-10_m3_C": 0.0, "percent_of_the_largest_component": 0.7}}}, "copper_calculated_likewise": {"Hall_coefficient_at_295_K_1e-10_m3_C": {"with_the_phonons'_scattering": {"r²SCAN": -0.399, "PBEsol": -0.389, "RPBE": -0.477}, "equal_mean_free_paths": {"r²SCAN": -0.357, "PBEsol": -0.358, "LAK": -0.35, "HSE06": -0.375}, "equal_relaxation_times": {"r²SCAN": -0.452, "PBEsol": -0.453, "LAK": -0.444, "HSE06": -0.472}}, "transverse_magnetoresistance_at_100_T_nm_percent": {"r²SCAN": 0.027, "PBEsol": 0.027, "LAK": 0.027, "HSE06": 0.028}}, "structure_in_r²SCAN": {"conventional_cell": {"lengths_A": [4.6872, 4.6872, 4.6872], "angles_deg": [90.0, 90.0, 90.0]}, "primitive_vectors_A": [[4.6872, 0.0, 0.0], [0.0, 4.6872, 0.0], [0.0, 0.0, 4.6872]], "fractional_sites": [["Au", 0.0957, 0.0957, 0.0957], ["Au", 0.4043, 0.9043, 0.5957], ["Au", 0.9043, 0.5957, 0.4043], ["Au", 0.5957, 0.4043, 0.9043], ["Be", 0.4039, 0.4039, 0.4039], ["Be", 0.0961, 0.5961, 0.9039], ["Be", 0.5961, 0.9039, 0.0961], ["Be", 0.9039, 0.0961, 0.5961]]}, "notes_on_the_results": {"doubts": ["The mean Hall coefficient's sign depends on the scattering: r²SCAN's for equal paths is the opposite of that for equal times, and so may be wrong."]}, "run_times": ["r²SCAN relaxation of the crystal, with a search for lower electronic states, in our DFT code (8 atoms): 60 s on 32 vCPUs (AMD EPYC).", "r²SCAN Fermi sheets at 295 K, with their orbits in a magnetic field, in our DFT code (8 atoms): 197 s on 16 vCPUs (AMD EPYC 9755).", "r²SCAN Fermi sheets at 0 K, with their orbits in a magnetic field, in our DFT code, 2 runs (8 atoms): 24 to 37 s each on 16 vCPUs (AMD EPYC, AMD EPYC 9755).", "PBEsol Fermi sheets at 295 K, with their orbits in a magnetic field, in our DFT code (8 atoms): 70 s on 16 vCPUs (Intel Xeon).", "LAK Fermi sheets at 295 K, with their orbits in a magnetic field, in our DFT code (8 atoms): 185 s on 16 vCPUs (Intel Xeon).", "HSE06 Fermi sheets at 295 K, with their orbits in a magnetic field, in our DFT code (8 atoms): 136 s on 16 vCPUs (AMD EPYC 9755).", "r²SCAN with spin–orbit coupling Fermi sheets at 295 K, with their orbits in a magnetic field, in our DFT code, in which at least one calculation stopped for want of memory: 192 s on 16 vCPUs (AMD EPYC 9755).", "r²SCAN with spin–orbit coupling Fermi sheets at 295 K, with their orbits in a magnetic field, in our DFT code (8 atoms): 108 s on 16 vCPUs (Intel Xeon).", "r²SCAN with spin–orbit coupling Fermi sheets at 295 K, for the sum over their triangles, in our DFT code (8 atoms): 52 s on 16 vCPUs (AMD EPYC)."]}